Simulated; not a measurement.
{"formula": "Rb6TeO6", "space_group": "R-3", "property": "band gap under pressure", "method": {"name": "r²SCAN, from cells of slightly less and more volume with the shape and atoms relaxed, at 0 K", "program": "dft", "known_error": "In our tests of r²SCAN on nine mostly stiff crystals without moments, the gap's dE/d ln V was on average 1.0 eV from the measured one and its dE/dP 7 meV per GPa, though a soft crystal's error per GPa can be many times that."}, "notes": ["The slopes leave out spin–orbit coupling, which can change them.", "The remaining notes are on the crystal's structure and ground state.", "The gap in r²SCAN is typically 20 to 30% too narrow, by our tests."], "values": {"gap_slope_with_pressure_meV_per_GPa": 262, "gap_slope_with_log_volume_eV": -6.18, "least_direct_gap_slope_with_log_volume_eV": -6.45, "hydrostatic_bulk_modulus_GPa": 23.6}, "structure": {"cell": {"a": 10.278, "c": 8.767}, "sites": [["Rb", "18f", 0.0466, 0.2537, 0.6664], ["Te", "3a", 0, 0, 0], ["O", "18f", 0.0317, 0.1707, 0.1306]], "relaxed_in": "r²SCAN", "starting_structure": "a calculated one, made by putting other elements into a structure from the Materials Project or the Crystallography Open Database and relaxing it with the learned potential PET-OMat"}, "ground_state": {"method": "r²SCAN", "program": "dft", "energy_above_hull_meV_per_atom": 4, "band_gap_eV": 1.88, "band_gap_with_spin_orbit_eV": 1.88, "magnetic_order": "none"}, "notes_on_the_results": {"notes": ["With 2% less and more volume (steps of 0.02 in ln V), and the shape and atoms relaxed, the pressure changes by +0.51 and −0.43 GPa, which is a bulk modulus of 23.6 GPa. Each 1% of volume changes a by 0.19% and c by 0.61%.", "The r²SCAN gap changes by +124 meV when squeezed and by −123 meV when stretched, so dE/d ln V is −6.18 eV and dE/dP is 262.0 meV per GPa.", "The least direct gap changes by +133 meV when squeezed and by −125 meV when stretched, so its dE/d ln V is −6.45 eV and its dE/dP is 273.6 meV per GPa."]}, "run_times": {"this_property": ["r²SCAN relaxation in a fixed cell, 5 runs (13 atoms, 160 k-points): from 5 s (1 step) to 11 s (4 steps) on 16 vCPUs (AMD EPYC), summing to 35 s.", "r²SCAN single point with band energies, 3 runs (13 atoms, 54 k-points): from 9 s (bands at 26 k-points) to 10 s (bands at 39 k-points) on 4 vCPUs (AMD EPYC), summing to 29 s.", "Together these used 11 vCPU-minutes."]}}